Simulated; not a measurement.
{"formula": "Ca2MnN2", "space_group": "C2/m", "property": "refractive index and optical absorption", "method": {"name": "r²SCAN by independent particles, moved to HSE06's gap, without excitons, local fields, phonons or spin–orbit coupling", "program": "dft", "known_error": "We have no test on magnets, and in our tests on 54 other crystals with direct gaps over 1.2 eV, it missed the refractive index measured below the gap by 3% on average."}, "notes": ["In a magnet one shift for all transitions is crude, and those within an ion's own shell, which colour many such crystals, are missing.", "HSE06 can hold up moments and open a false gap in a compound that is really a metal, as many with one d electron or a mixed valence are.", "The onsets share the error of HSE06's gap. In our tests on 44 magnetic insulators of 3d metals, HSE06 missed the measured gap, mostly an edge of absorption, by 0.7 eV on average, and was usually too wide.", "The remaining notes are on the crystal's structure and ground state.", "r²SCAN can choose the wrong magnetic order, or give one to a crystal that really has none."], "caution": "The crystal's structure or ground state is in some doubt; see the notes after the results.", "values": {"refractive_index_at_long_wavelengths": 3.77, "electronic_permittivity": 14.2, "refractive_index_at_589_nm": 2.89, "refractive_index_at_589_nm_by_polarisation": {"along b": 1.93, "at 13° from c": 2.97, "at 41° from a": 3.54}, "birefringence_at_long_wavelengths": 1.854, "birefringence_at_589_nm": 1.61, "abbe_number": null, "onset_of_direct_absorption_at_1_per_μm_eV": 0.66, "onset_above_band_gap_eV": 0.01, "onset_of_direct_absorption_at_10_per_μm_eV": 0.68, "direct_absorption_at_589_nm_per_μm": 23, "efficiency_of_an_ideal_solar_cell_0.5_μm_thick_by_direct_absorption_percent": 21.4}, "structure": {"cell": {"a": 10.866, "b": 4.992, "c": 6.555, "beta": 118.79}, "sites": [["Ca", "4i", 0.0263, 0, 0.2628], ["Ca", "4i", 0.3229, 0, 0.8875], ["Mn", "4i", 0.3697, 0, 0.3725], ["N", "4i", 0.1918, 0, 0.1323], ["N", "4i", 0.4871, 0, 0.7049]], "relaxed_in": "r²SCAN", "starting_structure": "a calculated one from the Materials Project"}, "ground_state": {"method": "r²SCAN", "program": "dft", "energy_above_hull_meV_per_atom": 25, "magnetic_order": "antiferromagnetic"}, "notes_on_the_results": {"notes": ["Every transition is moved up by 0.17 eV, which makes the least direct gap 0.66 eV, as in HSE06. That is also its band gap, to within 0.02 eV.", "The transition across r²SCAN's least direct gap is weak: its Kane energy 2|p|²/m is 0.72 eV, as a mean over polarisations. Several states lie at each end, and the Kane energy is summed over those at one end. The first transition at that point whose mean Kane energy is 1 eV or more lies 1.77 eV higher. But absorption is strong just above that gap, so the transition across the least direct gap doesn't describe the edge.", "Some polarisation reaches 1 per μm at 0.66 eV, and at 1.02 eV all of them do, a spread of 0.36 eV. The first polarisation lies along b and the last at 44° from a, 90° apart.", "Up to 8 eV, the mean ε₂, smoothed, has peaks of 17 at 0.8 eV, 6.2 at 1.9 eV, 10 at 3.4 eV and 5.4 at 5.6 eV.", "Light of 589 nm lies above the direct gap, so the index there is the real part of a complex one, which we haven't tested and which can change fast with the wavelength. The mean index doesn't rise from 656 nm to 486, where it is 2.75 and 2.50, so it has no Abbe number.", "Sunlight (AM1.5G) offers 61.1 mA/cm² above the band gap of 0.65 eV, of which a film 500 nm thick on a mirror, with no reflection at its front, absorbs 61.1. With only the radiative loss of a perfect absorber with that gap, a film's efficiency would be 21.4%.", "The remaining notes are on the crystal's structure and ground state.", "Without a U, the gap in r²SCAN of a compound with moments on an open d shell can be several times too narrow."]}, "run_times": {"this_property": ["HSE06 single point with band energies (20 atoms, 32 k-points, bands at 8 k-points, spin-polarised): 56 s on 16 vCPUs (AMD EPYC).", "PBEsol+U single point, 2 runs (20 atoms, 12 k-points, spin-polarised): 9 to 18 s each on 4 vCPUs (Intel Xeon).", "PBEsol+U search for the lowest filling of the orbitals (20 atoms, 12 k-points, spin-polarised, light settings): 17 s on 4 vCPUs (Intel Xeon Platinum 8488C).", "HSE06 single point with band energies (20 atoms, 32 k-points, bands at 8 k-points, spin-polarised): 5.2 min on 16 vCPUs (AMD EPYC).", "r²SCAN single point with independent-particle optics, 2 runs (20 atoms, 128 k-points, spin-polarised): 36 s (1 k-point for the optics, 84 empty bands) and 18 min (125 empty bands) on 16 vCPUs (AMD EPYC).", "Together these used 6.6 vCPU-hours."]}}